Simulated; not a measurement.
{"formula": "V3Rh5", "space_group": "Cmmm", "property": "Bader charges", "method": {"name": "r²SCAN, with Bader's analysis of the density", "program": "our DFT code", "known_error": "In our tests on over 100 crystals, our DFT code's and VASP's mean charges of an element differed by 0.01 e in the median, and by about 0.3 e at most, in perchlorates, where our DFT code's match a calculation with all the electrons."}, "notes": ["Sites are numbered by element in the order of the structure's list, and are given only where an element's atoms differ by 0.05 e or more.", "A Bader charge is not an oxidation state: in a salt it's usually smaller, and in an alloy it also counts how the atoms share the space.", "Our own script averages the atoms' charges, and gives any maximum of the density on a bond between two like atoms of a non-metal or metalloid to those atoms.", "Electrons between the atoms, as in an electride, count as an atom's unless the density has a maximum there.", "The remaining notes are on the crystal's structure and ground state.", "r²SCAN can give a metal moments that are too large, or that the real one lacks, and can choose the wrong order."], "values": {"mean_charges_e": {"V": 1.17, "Rh": -0.7}, "charges_of_unlike_sites_e": {"V1": 1.12, "V2": 1.2, "Rh1": -0.47, "Rh2": -0.74, "Rh3": -0.78}, "mean_basin_volumes_Å3": {"V": 9.5, "Rh": 15.9}}, "structure": {"cell": {"a": 7.362, "b": 7.732, "c": 3.799}, "sites": [["V", "2a", 0, 0, 0], ["V", "4j", 0, 0.2679, 0.5], ["Rh", "2b", 0.5, 0, 0], ["Rh", "4e", 0.25, 0.25, 0], ["Rh", "4h", 0.235, 0, 0.5]], "relaxed_in": "r²SCAN", "starting_structure": "a calculated one from the Alexandria database"}, "ground_state": {"method": "r²SCAN", "program": "our DFT code", "energy_above_hull_meV_per_atom": 22, "magnetic_order": "antiferromagnetic"}, "run_times": {"this_property": ["Our DFT code, r²SCAN single point with Bader charges (16 atoms, 450 k-points, spin-polarised): 65 s on 16 vCPUs (Intel Xeon)."]}}